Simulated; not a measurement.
{"formula": "Ba2SrCaSe4", "space_group": "P2/m", "property": "relaxed structure and formation energy", "method": {"name": "r²SCAN+rVV10", "program": "dft", "known_error": "On compounds with a large volume per atom in our tests, it missed measured formation enthalpies by 0.06 eV per atom and volumes by 1.7% on average. Its competing phases and elements may have used one too. Put on one zero, their energies agreed within 0.13 meV per atom in nine of ten, but about one magnetic run in fifty ended in another state."}, "notes": ["A learned potential took the relaxation's first steps, and DFT finished it. No distortion of lower symmetry was looked for, except any that an order of spins or orbitals brings, so the crystal may be unstable against one.", "The hull is built from a list of measured and predicted phases of these elements, in the same method. Most of those were relaxed by a learned potential and then loosely by DFT, which in a few left the potential's cell as it was.", "A label such as Ba1 counts that element's sites, in the structure's order.", "The formation energy is relative to bcc Ba, fcc Sr (ferromagnetic in r²SCAN+rVV10, unlike the real metal; the moments lower that metal by about 8 meV per Sr atom), fcc Ca and trigonal Se.", "Our list of phases has no other structure of this formula, so none was compared.", "The gap in r²SCAN+rVV10 is typically 20 to 30% too narrow, by our tests."], "values": {"formation_energy_eV_per_atom": -2.347, "energy_above_hull_meV_per_atom": 31, "cohesive_energy_eV_per_atom": 4.77, "band_gap_eV": 2.27, "gap_is_direct": false, "least_direct_gap_eV": 2.29, "density_g_per_cm3": 4.67, "volume_Å3_per_atom": 31.95, "magnetic_order": "none", "dimensions_of_bonding": 3, "is_polar": false, "nearest_neighbours_Å": {"Ca–Se": 3.06, "Sr–Se": 3.12, "Ba–Se": 3.23}, "neighbours": {"Ba1": "6 Se at 3.29 Å [BaSe₆ octahedron, angles 86 to 94°]", "Ba2": "6 Se (2 at 3.23 and 4 at 3.24 Å) [BaSe₆ octahedron, angles 86 to 94°]", "Sr": "6 Se at 3.12 Å [SrSe₆ octahedron, angles 86 to 94°]", "Ca": "6 Se (2 at 3.06 and 4 at 3.07 Å) [CaSe₆ octahedron, angles 86 to 94°]", "Se1": "1 Ca at 3.06 Å, 2 Sr at 3.12 Å and 3 Ba (2 at 3.24 and 1 at 3.29 Å)", "Se2": "2 Ca at 3.07 Å, 1 Sr at 3.12 Å and 3 Ba (1 at 3.23 and 2 at 3.29 Å)"}, "lowest_mixture_of_other_formulas": [{"formula": "BaSe", "space_group": "Fm-3m", "share_of_atoms": 0.5, "formation_energy_eV_per_atom": -2.395, "structure_is_from": "the Materials Project"}, {"formula": "CaSe", "space_group": "Fm-3m", "share_of_atoms": 0.25, "formation_energy_eV_per_atom": -2.337, "structure_is_from": "the Materials Project"}, {"formula": "SrSe", "space_group": "Fm-3m", "share_of_atoms": 0.25, "formation_energy_eV_per_atom": -2.388, "structure_is_from": "the Materials Project"}], "energy_above_that_mixture_meV_per_atom": 31}, "structure": {"cell": {"a": 7.763, "b": 4.484, "c": 7.786, "beta": 109.41}, "sites": [["Ba", "1a", 0, 0, 0], ["Ba", "1e", 0.5, 0.5, 0], ["Sr", "1f", 0, 0.5, 0.5], ["Ca", "1g", 0.5, 0, 0.5], ["Se", "2m", 0.2496, 0, 0.7316], ["Se", "2n", 0.2628, 0.5, 0.2718]], "relaxed_in": "r²SCAN+rVV10", "before_relaxation": {"source": "a calculated one from the Alexandria database", "space_group": "P2/m", "cell": {"a": 7.852, "b": 4.535, "c": 7.867, "beta": 109.42}, "sites": [["Ba", "1a", 0, 0, 0], ["Ba", "1e", 0.5, 0.5, 0], ["Sr", "1f", 0, 0.5, 0.5], ["Ca", "1g", 0.5, 0, 0.5], ["Se", "2m", 0.2495, 0, 0.7313], ["Se", "2n", 0.2627, 0.5, 0.2721]]}}, "notes_on_the_results": {"notes": ["Through its 6 Se, Ba1 shares edges with 6 Ba, 4 Sr and 2 Ca, and corners with 6 Ca. Through its 6 Se, Ba2 shares edges with 6 Ba, 2 Sr and 4 Ca, and corners with 6 Sr. Through its 6 Se, Sr shares edges with 6 Ba, 2 Sr and 4 Ca, and corners with 6 Ba. Through its 6 Se, Ca shares edges with 6 Ba, 4 Sr and 2 Ca, and corners with 6 Ba.", "No moments survive from a start with parallel spins.", "The band gap is indirect, from Γ to the zone-boundary point k = (0.5, 0.5, −0.5). The least direct gap lies at Γ. Here k is in the reciprocal axes of the conventional cell."]}, "run_times": {"relaxation_and_ground_state": ["The learned potential PET-MAD, first guess at the structure, which DFT may not use (8 atoms): 11 s on 4 vCPUs (AMD EPYC).", "r²SCAN+rVV10 single point, 2 runs (8 atoms): 13 s (32 k-points, spin-polarised) and 17 s (144 k-points) on 4 vCPUs (AMD EPYC).", "r²SCAN+rVV10 relaxation (8 atoms, 32 k-points, 4 steps): 13 s on 4 vCPUs (AMD EPYC).", "r²SCAN+rVV10 single point with band energies (8 atoms, 36 k-points, bands at 94 k-points): 7 s on 16 vCPUs (AMD EPYC).", "r²SCAN+rVV10 single point with band energies (8 atoms, 36 k-points, bands at 19 k-points): 12 s on 4 vCPUs (AMD EPYC).", "Together these used 6.3 vCPU-minutes."]}}